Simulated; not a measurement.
{"formula": "LaCuGa3", "space_group": "I4mm", "property": "electron–phonon coupling and superconductivity", "method": {"name": "Harmonic phonons and their coupling to the electrons by linear response in r²SCAN, without spin–orbit coupling, and then the isotropic Eliashberg equations, with an assumed μ* of 0.13, the conventional value (arXiv:cond-mat/9604124), which we take at the phonons' root mean square energy", "program": "dft", "known_error": "In our tests on 39 superconductors it gave 0.3 to 5.5 times the measured transition temperature, and typically 1.3 times, on 20 its λ was typically 1.5 times the value inferred from experiment, and a few metals that hardly superconduct, or don't, got transitions of up to 12 K."}, "notes": ["The mesh of phonons stands for a supercell 12 Å wide. The electrons' smearing of 0.4 eV, with which the phonons were calculated, can hide a weak charge-density wave. For the sums over the Fermi surface, the phonons and their coupling were interpolated onto a much denser mesh.", "A transition temperature of zero means that none was found down to 0.1 K.", "Our own script gets the gap at 0 K, which is Δ and not 2Δ, from the isotropic transition by Mitrović's fit, the coherence length from that gap, and the penetration depth from λ and the plasma energy, as means over directions for a crystal without defects."], "caution": "Some of these results are doubtful; see the notes after them.", "structure": {"cell": {"a": 4.275, "c": 10.422}, "sites": [["La", "2a", 0, 0, 0], ["Cu", "2a", 0, 0, 0.3644], ["Ga", "2a", 0, 0, 0.5962], ["Ga", "4b", 0, 0.5, 0.2494]], "relaxed_in": "r²SCAN", "starting_structure": "a measured one from the Crystallography Open Database"}, "values": {"electron_phonon_coupling_lambda": 0.4, "lambda_by_the_element_that_moves": {"La": 0.1, "Cu": 0.07, "Ga": 0.23}, "three_lowest_branches_share_of_lambda_percent": 34, "most_strongly_coupled_share_of_the_zone_that_gives_half_of_lambda_percent": 35, "superconducting_temperature_K": 0.26, "superconducting_temperature_at_other_mu_star_K": {"0.10": 0.6, "0.16": 0}, "superconducting_temperature_anisotropic_K": 0.28, "superconducting_temperature_by_mcmillans_formula_K": 0.3, "superconducting_temperature_by_allen_and_dynes_formula_K": 0.3, "superconducting_gap_meV": 0.039, "london_penetration_depth_nm": 49, "coherence_length_nm": 2800, "sommerfeld_coefficient_with_phonon_enhancement_mJ_per_K2_per_mol_of_formula_units": 5.2, "states_of_both_spins_at_fermi_level_per_eV_per_atom": 0.31, "plasma_energy_eV": 4.7, "root_mean_square_fermi_speed_1e6_m_per_s": 0.72, "coupling_weighted_logarithmic_mean_phonon_energy_meV": 13, "coupling_weighted_root_mean_square_phonon_energy_meV": 15, "lambda_times_mean_square_phonon_energy_meV2": 95, "phonon_energy_below_which_half_of_lambda_lies_meV": 13, "highest_phonon_energy_meV": 29}, "measured": ["The measured Sommerfeld coefficient is 4.2 mJ/K² per mole of formula units, from 2 to 7 K, from the heat capacity, on a polycrystal (Anand et al., arXiv:2112.05336, 2021).", "A measured coefficient includes the enhancement of the electrons' mass by phonons and by spin fluctuations.", "Measured: Sommerfeld coefficient 0.84 mJ/(K² mol of atoms) (from 2 to 7 K, from the heat capacity, on a polycrystal)."], "ground_state": {"method": "r²SCAN", "program": "dft", "energy_above_hull_meV_per_atom": 0, "magnetic_order": "none"}, "notes_on_the_results": {"notes": ["The anisotropic transition temperature is from equations that let the gap vary over the Fermi surface, and follow the density of states away from the Fermi level. At a quarter of that temperature, the middle 90% of the states at the Fermi level have gaps of 0.034 to 0.051 meV, a spread of 42% of their mean. With a transition under 1 K, that spread is unsure, and isn't among the values.", "With an eighth of the points on the mesh for the Fermi surface, λ comes out 1% lower, and the transition within 0.1 K. The full mesh's density of states is within 3% of the converged one. There were 2 runs, in which the phonons' mesh, the k-points and the Fermi surface's mesh stood for supercells of the following widths. At 12, 36 and 97 Å, the Fermi surface wasn't well resolved, and λ was 0.43. The run at 12, 36 and 145 Å gave this result. The phonons' own mesh wasn't refined. At q = (0.5, 0, 0.5) in the reciprocal axes of the cell that is given, where a distortion would double the primitive cell, the phonons are merely interpolated, so an instability there could be missed.", "The remaining notes are on the crystal's structure and ground state.", "Learned potentials relaxed some other structures of this formula and put them higher, and DFT didn't calculate them, so one may still be lower."]}, "run_times": {"this_property": ["r²SCAN single point, 2 runs (5 atoms): 8 s (128 k-points) and 14 s (972 k-points) on 4 vCPUs (AMD EPYC).", "r²SCAN relaxation (5 atoms, 400 k-points, 5 steps): 15 s on 4 vCPUs (AMD EPYC).", "r²SCAN DFPT electron–phonon coupling with its ground state, Boltzmann resistivity and Eliashberg equations (5 atoms, 432 k-points, 16-point q-mesh, 8,192-point fine k- and q-mesh): 57 min on 16 vCPUs (AMD EPYC).", "r²SCAN DFPT electron–phonon coupling with its ground state, Boltzmann resistivity and Eliashberg equations (5 atoms, 432 k-points, 16-point q-mesh, 27,648-point fine k- and q-mesh): 50 min on 60 vCPUs (Intel Xeon).", "Together these used 66 vCPU-hours."]}}